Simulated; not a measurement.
{"formula": "CaGa4", "space_group": "C2/m", "property": "surface energy and work function", "of": {"face": "(1 1 0)", "terminations": ["Ca, with Ga at 0.93 Å beneath it as cut", "Ga, with Ga at 0.70 Å and Ga at 1.47 Å beneath it as cut"]}, "method": {"name": "r²SCAN on a slab", "program": "dft", "known_error": "In our r²SCAN tests, work functions were 0.2 eV too low on average and up to 0.7 (37 faces of 16 crystals), and five elements' mean surface energies within 21% of measurement; compounds' are untested."}, "notes": ["The surface stress is rough: in our test on one face of a metal, it went from 0.8 to 1.9 N/m with the mesh and the thickness.", "The cut breaks 32.5 Ca–Ga (3.22 to 3.50 Å) and 16.2 Ga–Ga (2.62 to 3.08 Å) bonds per nm², for the two new faces together.", "The slab's two sides differ, so its energy and stress are their means, and any pair of numbers is in the order of the terminations.", "The slab is bare and stoichiometric. A learned potential (PET-OMat) chose its cut and starting positions, from which r²SCAN relaxed it, with its middle held. A reconstruction may have been missed, and no other thickness was tried."], "values": {"mean_surface_energy_J_per_m2": 0.82, "work_function_eV": [2.62, 4.47], "mean_tensile_surface_stress_averaged_over_directions_N_per_m": 1.0, "outer_atoms_move_out_from_slab_middle_A": [{"Ca": -0.37}, {"Ga": -0.14}]}, "structure": {"cell": {"a": 6.146, "b": 6.092, "c": 6.07, "beta": 119.13}, "sites": [["Ca", "2a", 0, 0, 0], ["Ga", "4h", 0, 0.2313, 0.5], ["Ga", "4i", 0.4049, 0, 0.7689]], "relaxed_in": "r²SCAN", "starting_structure": "a calculated one from the Materials Project", "slab": {"atoms": 20, "thickness_A": 16.1, "surface_cell": {"a": 4.33, "b": 6.07, "gamma": 110.2}}}, "ground_state": {"method": "r²SCAN", "program": "dft", "energy_above_hull_meV_per_atom": 0, "magnetic_order": "none"}, "notes_on_the_results": {"notes": ["Another cut of this face gives 0.73 J/m²."]}, "run_times": {"this_property": ["The learned potential PET-OMat, first guess at the structure, which DFT may not use (5 atoms): 12 s on 4 vCPUs (Intel Xeon).", "The learned potential PET-OMat, screening and relaxations of candidate slabs, 3 runs (at most 112 atoms): from 34 s (1 face) to 3.4 min (12 faces) on 16 vCPUs, summing to 4.8 min.", "r²SCAN relaxation in a fixed cell, 5 runs (cell with vacuum): from 32 s (30 atoms, 36 k-points, 4 steps) to 94 s (40 atoms, 36 k-points, 4 steps) on 16 vCPUs (AMD EPYC), summing to 4.5 min.", "r²SCAN single point, 10 runs: from 17 s (5 atoms, 13×13×13 k-mesh) to 1.7 min (30 atoms, 91 k-points, cell with vacuum) on 16 vCPUs (AMD EPYC), summing to 8.2 min.", "Together these used 4.7 vCPU-hours.", "These runs were for 5 cuts of its faces together."]}}